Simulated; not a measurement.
{"formula": "Ba6AuP3", "space_group": "P2_1/m", "property": "refractive index and optical absorption", "method": {"name": "r²SCAN with spin–orbit coupling, by independent particles, with the shift that would give HSE06's gap without the coupling, and without excitons, local fields or phonons", "program": "dft", "known_error": "In our tests it missed 15 measured gaps of compounds of Tl, Pb or Bi by 0.4 eV on average, mostly too low, and eight refractive indices were 4% too high."}, "notes": ["Each transition is smeared by 0.1 eV, which limits how well an onset is placed."], "caution": "The crystal's structure or ground state is in some doubt; see the notes after the results.", "values": {"refractive_index_at_long_wavelengths": 4.71, "electronic_permittivity": 22.2, "refractive_index_at_589_nm": 3.04, "refractive_index_at_589_nm_by_polarisation": {"at 3° from c": 2.73, "along b": 3.03, "nearly perpendicular to the bc plane": 3.32}, "birefringence_at_long_wavelengths": 1.845, "birefringence_at_589_nm": 0.591, "abbe_number": null, "onset_of_direct_absorption_at_1_per_μm_eV": 0.34, "onset_above_band_gap_eV": 0.09, "onset_of_direct_absorption_at_10_per_μm_eV": 0.49, "direct_absorption_at_589_nm_per_μm": 21, "efficiency_of_an_ideal_solar_cell_0.5_μm_thick_by_direct_absorption_percent": 2.8}, "structure": {"cell": {"a": 12.753, "b": 4.726, "c": 13.513, "beta": 108.76}, "sites": [["Ba", "2e", 0.0275, 0.25, 0.391], ["Ba", "2e", 0.0961, 0.25, 0.9371], ["Ba", "2e", 0.3793, 0.25, 0.5475], ["Ba", "2e", 0.5835, 0.25, 0.9127], ["Ba", "2e", 0.6874, 0.25, 0.2439], ["Ba", "2e", 0.7604, 0.25, 0.7163], ["Au", "2e", 0.4452, 0.25, 0.3148], ["P", "2e", 0.0694, 0.25, 0.1703], ["P", "2e", 0.3375, 0.25, 0.9156], ["P", "2e", 0.8173, 0.25, 0.4918]], "relaxed_in": "r²SCAN+rVV10", "starting_structure": "a calculated one from the Alexandria database"}, "ground_state": {"method": "r²SCAN+rVV10", "program": "dft", "energy_above_hull_meV_per_atom": 71, "magnetic_order": "none"}, "notes_on_the_results": {"notes": ["Every transition is moved up by 0.06 eV, which without the coupling would make the least direct gap 0.31 eV, as in HSE06. The coupling widens r²SCAN's least direct gap by 0.03 eV, to 0.27 eV, which the shift makes 0.34 eV. It widens r²SCAN's band gap by 0.03 eV, and the same change turns the 0.22 eV in HSE06 into 0.24 eV.", "The polarisations' onsets lie close together: their spread, from where one reaches 1 per μm to where all do, is 0.04 eV.", "Up to 7 eV, the mean ε₂, smoothed by 0.1 eV, has peaks of 24 at 0.6 eV and 9.1 at 2.9 eV.", "Light of 589 nm lies above the direct gap, so the index there is the real part of a complex one, which we haven't tested and which can change fast with the wavelength. The mean index doesn't rise from 656 nm to 486, where it is 3.02 and 2.93, so it has no Abbe number.", "Sunlight (AM1.5G) offers 69.0 mA/cm² above the band gap of 0.24 eV, of which a film 500 nm thick on a mirror, with no reflection at its front, absorbs 68.1 by direct transitions. With only the radiative loss of a perfect absorber with that gap, a film's efficiency would be 2.8%.", "Without the coupling, by the same functional and shift, absorption would reach 1 per μm at 0.31 eV, which is 0.09 eV above its band gap of 0.22 eV; the spread between polarisations would be 0.09 eV; at 589 nm the absorption would be 23 per μm and the index 3.03; a film's efficiency would be 1.9%.", "The onsets share the error of HSE06's gap. In our tests on 27 semiconductors to which it gave under 1 eV, HSE06 missed the measured gap by 0.2 eV on average.", "The remaining notes are on the crystal's structure and ground state.", "In r²SCAN+rVV10, a gap as narrow as this crystal's is often half the real one, or less."]}, "run_times": {"this_property": ["r²SCAN single point (20 atoms, 16 k-points): 41 s on 4 vCPUs (Intel Xeon).", "r²SCAN single point (20 atoms, 56 k-points): 16 s on 16 vCPUs (Intel Xeon).", "r²SCAN single point with band energies, 3 runs (20 atoms, 36 k-points): from 11 s (bands at 26 k-points) to 38 s (bands at 72 k-points) on 16 vCPUs, summing to 79 s.", "HSE06 single point with band energies, 3 runs (20 atoms, 18 k-points): from 78 s (bands at 10 k-points) to 89 s (bands at 12 k-points) on 32 vCPUs (Intel Xeon), summing to 4.1 min.", "r²SCAN+SOC single point with band energies (20 atoms, 30 k-points, with a search for the band edges over many further k-points): 71 s on 16 vCPUs (Intel Xeon).", "r²SCAN+SOC ground state and band symmetries (20 atoms, 24 k-points): 5.6 min on 16 vCPUs (Intel Xeon).", "r²SCAN+SOC single point with independent-particle optics (20 atoms, 30 k-points, 240-point k-mesh for the optics, 566 bands): 11 min on 16 vCPUs (Intel Xeon).", "r²SCAN single point with independent-particle optics, 2 runs (20 atoms, 283 bands): 58 s (48 k-points, k·p interpolation between the k-points) and 3.7 min (30 k-points, 240-point k-mesh for the optics) on 16 vCPUs.", "Together these used 8.6 vCPU-hours."]}}